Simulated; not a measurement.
{"formula": "K4SrPu3O12", "space_group": "Im-3m", "property": "refractive index and optical absorption", "method": {"name": "r²SCAN by independent particles, moved to HSE06's gap, without excitons, local fields, phonons or spin–orbit coupling", "program": "dft", "known_error": "In our test on PbTe, whose gap spin–orbit coupling nearly closes, this method falsely made it a solar cell of 28% efficiency."}, "notes": ["Spin–orbit coupling, which is left out, splits a partly filled f shell, and may change the gap and this spectrum markedly.", "The onsets share the error of HSE06's gap. We have no test on such magnets, and in our tests on four magnetic dioxides of actinides HSE06 missed the measured gap by 0.3 eV on average.", "Coordinates of k are in the reciprocal axes of the conventional cell.", "The remaining notes are on the crystal's structure and ground state.", "A partly filled 5f shell has several states in r²SCAN, and a calculation can end in one that is up to 0.1 eV per atom above the lowest, with another gap and another ranking of the magnetic orders.", "r²SCAN puts the filled 5f levels of plutonium too high and the empty ones too low, so the real gap may be much wider than r²SCAN's, as it was by 1.5 to 2 eV in our tests of three dioxides.", "The ground state's two gaps alone don't show whether spin–orbit coupling has inverted the bands.", "With spin–orbit coupling a gap in r²SCAN is usually too narrow, unless the bands are inverted, so it needn't be nearer the real one than the gap without.", "r²SCAN can choose the wrong magnetic order, or give one to a crystal that really has none."], "caution": "Some of these results are doubtful; see the notes after them.", "values": {"refractive_index_at_long_wavelengths": 2.21, "electronic_permittivity": 4.89, "refractive_index_at_589_nm": 2.69, "abbe_number": null, "onset_of_direct_absorption_at_1_per_μm_eV": 2.28, "onset_above_band_gap_eV": 0.21, "onset_of_direct_absorption_at_10_per_μm_eV": 2.3, "direct_absorption_at_589_nm_per_μm": 0, "efficiency_of_an_ideal_solar_cell_0.5_μm_thick_by_direct_absorption_percent": 14.5}, "structure": {"cell": {"a": 8.609}, "sites": [["K", "8c", 0.25, 0.25, 0.25], ["Sr", "2a", 0, 0, 0], ["Pu", "6b", 0, 0.5, 0.5], ["O", "12d", 0.25, 0, 0.5], ["O", "12e", 0.2802, 0, 0]], "relaxed_in": "r²SCAN", "starting_structure": "a calculated one from the Alexandria database"}, "ground_state": {"method": "r²SCAN", "program": "dft", "energy_above_hull_meV_per_atom": 0, "magnetic_order": "ferromagnetic"}, "notes_on_the_results": {"notes": ["Spin–orbit coupling takes much of r²SCAN's gap, so this spectrum, which lacks it, may be far from the real one.", "Every transition is moved up by 1.69 eV, which makes the least direct gap 2.28 eV, as in HSE06. The band gap in HSE06 is 2.06 eV, and without phonons nothing is absorbed between the two. The calculated cell is nearly 4 copies of a smaller one, whose bands it folds together, so the least direct gap here may be an indirect gap of that smaller cell.", "The transition across r²SCAN's least direct gap, at a point near k = (0.5, 0.5, 0.29) in this cell's folded zone, is weak: its Kane energy 2|p|²/m is 0.07 eV, as a mean over polarisations. The first transition at that point whose mean Kane energy is 1 eV or more lies 2.90 eV higher. But absorption is strong just above that gap, so the transition across the least direct gap doesn't describe the edge.", "Up to 9 eV, the mean ε₂, smoothed by 0.1 eV, has 6 peaks, of which the lowest in energy and the most prominent are 6.2 at 2.5 eV, 4.2 at 6.3 eV, 4.0 at 7.1 eV and 3.8 at 8.2 eV.", "The index doesn't rise from 656 nm to 486, where it is 2.49 and 2.43, so it has no Abbe number.", "Sunlight (AM1.5G) offers 13.2 mA/cm² above the band gap of 2.06 eV, of which a film 500 nm thick on a mirror, with no reflection at its front, absorbs 9.0 by direct transitions. With only the radiative loss of a perfect absorber with that gap, a film's efficiency would be 14.5%. That is as uncertain as the absorption near the edge.", "The shift exceeds the gap that it corrects, so the strength of the absorption near the edge is uncertain. Where that absorption is strong, the index is uncertain too, even at long wavelengths. In a magnet one shift for all transitions is crude, and those within an ion's own shell, which colour many such crystals, are missing. With Pu, spin–orbit coupling could lower the edge by anything from almost nothing to about 1.2 eV, and no value from this spectrum is corrected for that. If p, d or f levels of Pu form a band edge, spin–orbit coupling mixes them, which can brighten a weak or forbidden transition, though not one that parity forbids. r²SCAN misplaces the f levels of Pu, so the transitions from or to them are unreliable.", "The remaining notes are on the crystal's structure and ground state.", "The ground state's moments on plutonium are the spins alone, without the orbital moments that spin–orbit coupling brings. The real moments on plutonium, and their order, may be quite different, or they may vanish."]}, "run_times": {"this_property": ["HSE06 single point with band energies, 2 runs (20 atoms, 3×3×3 k-mesh, bands at 5 k-points, spin-polarised): 2.8 to 2.9 min each on 16 vCPUs (Intel Xeon).", "PBEsol+U single point, 2 runs (20 atoms, 2×2×2 k-mesh, spin-polarised): 13 to 20 s each on 4 vCPUs (Intel Xeon).", "PBEsol+U search for the lowest filling of the orbitals (20 atoms, 2×2×2 k-mesh, spin-polarised, light settings): 5.3 min on 4 vCPUs (Intel Xeon).", "r²SCAN single point with independent-particle optics, 2 runs (20 atoms, 256 k-points, spin-polarised): 49 s (1 k-point for the optics, 68 empty bands) and 8.2 min (107 empty bands, k·p interpolation between the k-points) on 16 vCPUs (Intel Xeon).", "Together these used 4.3 vCPU-hours."]}}